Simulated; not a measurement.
{"formula": "Sr6AgZn5", "space_group": "Cmmm", "property": "optical response and colour of a metal", "method": {"name": "r²SCAN", "program": "dft", "known_error": "In our tests on 21 metals, its reflectance near 633 nm missed the measured one by 4 percentage points in the median, but by 19 to 28 in copper, TiN and AuAl₂, and in an earlier test by 38 in VN."}, "notes": ["The spectrum is that of independent particles, without local fields or spin–orbit coupling. The free electrons' damping isn't calculated, but taken as 0.1 eV. The transitions between bands are smeared by 0.1 eV, and their lifetimes, which would smooth peaks and dips, are left out.", "A reflectance is a flat surface's at normal incidence, and the colour is that of its mirror reflection in daylight. They and ε are means over polarisations. The film is free-standing and has that mean ε, and the sunlight is AM1.5G. The sphere is far smaller than the wavelength, and a value for a range is a mean over photon energy.", "The lowest plasmon is taken as the first energy at which ε₁ rises through zero with an ε₂ under 2, or under 5 if that zero is sharp. The strongest peak of energy loss can lie far higher."], "values": {"unscreened_plasma_energy_of_free_electrons_eV": 4.18, "least_unscreened_plasma_energy_over_polarisations_eV": 3.96, "polarisation_of_plasmon_and_onset": "along c", "lowest_plasmon_eV": 7.11, "interband_onset_eV": null, "reflectance_percent": {"450 nm": 53, "550 nm": 56, "633 nm": 54, "650 nm": 55}, "permittivity_at_633_nm": {"ε1": -4.7, "ε2": 8.7}, "interband_ε2": {"0.5 eV": 63, "0.75 eV": 38, "1 eV": 19, "1.25 eV": 10, "1.5 eV": 6.7, "2 eV": 8.7, "3 eV": 4.8, "5 eV": 4.6}, "plasmonic_quality_−ε1/ε2_at_633_nm": 0.54, "colour_CIELAB": {"L*": 79, "a*": -1, "b*": 2, "C*": 2}, "sunlight_absorbed_by_an_opaque_piece_percent": 32, "daylight_through_a_10_nm_film_percent": 44, "width_of_hyperbolic_range_eV": 0.0, "absorption_of_a_small_sphere_in_water_um2_per_um3": {"400 to 700 nm": 38, "700 to 1350 nm": 7.0}, "mean_interband_ε2_from_800_to_2500_nm": 24}, "structure": {"cell": {"a": 5.497, "b": 16.502, "c": 7.762}, "sites": [["Sr", "4k", 0, 0, 0.2501], ["Sr", "8n", 0, 0.3334, 0.2507], ["Ag", "2b", 0.5, 0, 0], ["Zn", "2c", 0.5, 0, 0.5], ["Zn", "4i", 0, 0.1708, 0], ["Zn", "4j", 0, 0.1657, 0.5]], "relaxed_in": "r²SCAN", "starting_structure": "a calculated one from the Alexandria database"}, "ground_state": {"method": "r²SCAN", "program": "dft", "energy_above_hull_meV_per_atom": 45, "magnetic_order": "none"}, "notes_on_the_results": {"notes": ["The free electrons' plasma energy is 4.18 eV (4.1 along a, 4.0 along b and 4.5 along c). The plasmon is given for light polarised along c, where the crystal conducts best. With the transitions between bands, the lowest plasmon lies at 7.11 eV, where that polarisation's ε₁ rises through zero and ε₂, with the free electrons' part, is 1.6. By axis, the lowest plasmons are: 7.11 eV (a zero at 4.59 eV is too damped) along a, none under 8 eV along b and 7.11 eV along c.", "Up to 8 eV, the mean ε₂ of the transitions between bands has local peaks of 8.9 at 2.1 eV, 4.8 at 4.9 eV and 2.0 at 7.4 eV. For light polarised along c, the ε₂ of the transitions between bands is already over 1 at 0.3 eV, the lowest energy that is looked at, so no onset is given. A clear window, in which it stays under 1 just above the plasmon, is looked for only where the plasmon lies under 5 eV.", "Between 0.5 and 5 eV, a small sphere of it in water absorbs with its most prominent peak at 4.04 eV, where its cross-section for each volume is 87 μm² per μm³ and ε is −1.5 + 3.6i for the polarisation that absorbs most. The sphere's plasmon needs ε₁ near −3.5 and a small ε₂.", "From 7.11 eV to 7.28 eV, ε₁ is negative for one polarisation and positive for another, and that is the widest of several such stretches. But to count as hyperbolic it has to be larger in size than ε₂ in both, and no such range is 0.05 eV wide. Within that stretch it comes nearest at 7.23 eV, where ε is 0.06 + 1.8i along a, −0.07 + 1.8i along b and 0.07 + 1.8i along c."]}, "run_times": {"this_property": ["r²SCAN single point with independent-particle optics (12 atoms, 162 k-points, 197 bands, k·p interpolation between the k-points): 3.3 min on 4 vCPUs (AMD EPYC)."]}}